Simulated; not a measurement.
{"formula": "BaCaHgCl6", "space_group": "P-31c", "property": "relaxed structure and formation energy", "method": {"name": "r²SCAN+rVV10", "program": "dft"}, "notes": ["A learned potential took the relaxation's first steps, and DFT finished it. No distortion of lower symmetry was looked for, except any that an order of spins or orbitals brings, so the crystal may be unstable against one.", "The values with spin–orbit coupling rest on a further run, with no atom moved. All the others leave it out.", "The hull is built from a list of measured and predicted phases of these elements, in the same method. Most of those were relaxed by a learned potential and then loosely by DFT, which in a few left the potential's cell as it was.", "The formation energy is relative to bcc Ba, fcc Ca, solid Hg and Cl₂ molecules.", "Our list of phases has no other structure of this formula, so none was compared.", "The gap of a halide in r²SCAN+rVV10 is typically 25 to 35% too narrow, by our tests."], "values": {"formation_energy_eV_per_atom": -2.162, "energy_above_hull_meV_per_atom": 65, "cohesive_energy_eV_per_atom": 3.61, "band_gap_eV": 3.54, "gap_is_direct": true, "least_direct_gap_eV": 3.54, "density_g_per_cm3": 3.58, "volume_Å3_per_atom": 30.45, "magnetic_order": "none", "formation_energy_with_spin_orbit_eV_per_atom": -2.158, "band_gap_with_spin_orbit_eV": 3.51, "least_direct_gap_with_spin_orbit_eV": 3.51, "dimensions_of_bonding": 3, "is_polar": false, "nearest_neighbours_Å": {"Hg–Cl": 2.68, "Ca–Cl": 2.72, "Ba–Cl": 3.07}, "neighbours": {"Ba": "6 Cl at 3.07 Å [BaCl₆ octahedron]", "Ca": "6 Cl at 2.72 Å [CaCl₆ octahedron, angles 83 to 95°]", "Hg": "6 Cl at 2.68 Å [HgCl₆ octahedron, angles 85 to 95°]", "Cl": "1 Hg at 2.68 Å, 1 Ca at 2.72 Å and 1 Ba at 3.07 Å"}, "lowest_mixture_of_other_formulas": [{"formula": "BaCl2", "space_group": "Pnma", "share_of_atoms": 0.333, "formation_energy_eV_per_atom": -3.03, "structure_is_from": "the Materials Project"}, {"formula": "HgCl2", "space_group": "Pnma", "share_of_atoms": 0.333, "formation_energy_eV_per_atom": -0.845, "structure_is_from": "the Materials Project"}, {"formula": "CaCl2", "space_group": "Pbca", "share_of_atoms": 0.333, "formation_energy_eV_per_atom": -2.808, "structure_is_by_analogy": true}], "energy_above_that_mixture_meV_per_atom": 65}, "structure": {"cell": {"a": 6.936, "c": 13.157}, "sites": [["Ba", "2b", 0, 0, 0], ["Ca", "2c", "1/3", "2/3", 0.25], ["Hg", "2d", "2/3", "1/3", 0.25], ["Cl", "12i", 0.0051, 0.3664, 0.6326]], "relaxed_in": "r²SCAN+rVV10", "before_relaxation": {"source": "a calculated one from the Alexandria database", "space_group": "P-31c", "cell": {"a": 7.037, "c": 13.49}, "sites": [["Ba", "2b", 0, 0, 0], ["Ca", "2c", "1/3", "2/3", 0.25], ["Hg", "2d", "2/3", "1/3", 0.25], ["Cl", "12i", 0.0036, 0.3626, 0.6349]]}}, "notes_on_the_results": {"notes": ["Through its 6 Cl, Ba shares corners with 6 Ca and 6 Hg. Through its 6 Cl, Ca shares edges with 3 Hg, and corners with 6 Ba. Through its 6 Cl, Hg shares edges with 3 Ca, and corners with 6 Ba.", "The CaCl₂ in the mixture lies 10 meV per atom below a measured form, which is in space group Pnnm (COD 1011280).", "No moments survive from a start with parallel spins.", "The band gap is direct, at Γ."], "on_the_method": {"known_error": "On compounds with a large volume per atom in our tests, it missed measured formation enthalpies by 0.06 eV per atom and volumes by 1.7% on average. Its competing phases and elements may have used any of our builds. Put on one zero, their energies agreed within 0.13 meV per atom in nine of ten, but about one magnetic run in fifty ended in another state."}}, "run_times": {"relaxation_and_ground_state": ["The learned potential PET-MAD, first guess at the structure, which DFT may not use (18 atoms): 14 s on 4 vCPUs (AMD EPYC).", "r²SCAN+rVV10 single point, 3 runs (18 atoms): from 17 s (12 k-points) to 43 s (32 k-points, spin-polarised) on 4 vCPUs (Intel Xeon), summing to 99 s.", "r²SCAN+rVV10 relaxation (18 atoms, 32 k-points, 6 steps): 14 s on 16 vCPUs (Intel Xeon).", "r²SCAN+rVV10 single point with band energies, 2 runs (18 atoms, 32 k-points): 7 s (bands at 9 k-points) and 13 s (bands at 24 k-points) on 16 vCPUs (Intel Xeon).", "r²SCAN+rVV10+SOC single point with band energies (18 atoms, 12 k-points, bands at 7 k-points): 16 s on 16 vCPUs (Intel Xeon).", "Together these used 21 vCPU-minutes."]}}